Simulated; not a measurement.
{"formula": "SrCa2ScSe4", "space_group": "P2/m", "property": "orbital make-up of the electronic states", "method": {"name": "r²SCAN+rVV10, with Löwdin's projections of the states", "program": "our DFT code", "known_error": "In our tests on 61 crystals, our DFT code and VASP agreed within 0.05 eV on a centre and 1 point on a share nine times in ten, but another choice of orbitals often changes a share by 10 to 60% of itself, and typically moves a centre by 0.1 eV, or by 0.3 for an early metal's d and 0.7 for a metal's p."}, "notes": ["Our DFT code projects the states on free atoms' orbitals, made orthogonal by Löwdin's method, and our own script averages over energy, so counts and shares are approximate.", "A shell's centre is the mean energy of the middle 80% of its filled states, over all its element's atoms, and its marks are the means around their 10% and 90% points. Its count includes its share of the bonds, so a formally empty shell has one too.", "Energies are from the Fermi level, and states are counted down to −17 eV. A shell may have gaps between its marks, so its centre is a mean and needn't be a level. Weight in a distant band can pull a mark far out, and the centre too.", "Densities of states are of both spins, and are converged to about 5%, except beside narrow peaks and in dips. Those at the Fermi level are averaged over about 0.1 eV, so beside a steep edge they take in its tail.", "The rest of the states lies in shells that aren't named, such as most elements' outer s, or in no orbital, as between the atoms. Most metals' empty p shells aren't projected on, so their neighbours' counts and shares take in part of that weight.", "The empty d shells of Sr and Ca are projected on for the shares, and not for the counts.", "The d shells of Sr, Ca and Sc are wide enough to take in part of the neighbours' states, so their weight in the filled states and at the Fermi level can be too high.", "These states are calculated without spin–orbit coupling, which would split Se 4p."], "values": {"filled_shells": {"Sc 3d": {"electrons_per_atom": 1.8, "centre_eV": -3.08, "lower_mark_eV": null, "upper_mark_eV": -0.1}, "Se 4p": {"electrons_per_atom": 5.2, "centre_eV": -4.31, "lower_mark_eV": -5.5, "upper_mark_eV": -3.4}}, "states_at_the_fermi_level_per_eV_per_atom": 0.34, "mean_states_per_eV_per_atom_in_ranges_from_the_fermi_level": {"−1.5 to 0 eV": 0.084, "−0.3 to 0 eV": 0.27, "0 to 0.3 eV": 0.45, "0 to 1.5 eV": 0.66}, "shares_at_the_fermi_level_percent": {"Sc 3d": 63, "Ca 3d": 17, "Sr 4d": 9, "Se 4p": 6, "the rest": 5}, "states_at_the_fermi_level_per_eV_per_atom_of_its_element": {"Sr 4d": 0.25, "Ca 3d": 0.23, "Sc 3d": 1.74, "Se 4p": 0.038}}, "structure": {"cell": {"a": 7.169, "b": 4.124, "c": 7.21, "beta": 109.24}, "sites": [["Sr", "1a", 0, 0, 0], ["Ca", "1e", 0.5, 0.5, 0], ["Ca", "1g", 0.5, 0, 0.5], ["Sc", "1f", 0, 0.5, 0.5], ["Se", "2m", 0.2407, 0, 0.7317], ["Se", "2n", 0.2511, 0.5, 0.2678]], "relaxed_in": "r²SCAN+rVV10", "starting_structure": "a calculated one from the Alexandria database"}, "ground_state": {"method": "r²SCAN+rVV10", "program": "our DFT code", "energy_above_hull_meV_per_atom": 83, "magnetic_order": "none"}, "notes_on_the_results": {"notes": ["Part of Sc 3d lies far down, among the s bands, which pull its lower mark down to −8.0 eV, so that isn't given as a value.", "Within 1.5 eV of the Fermi level the density of states, per eV and atom and averaged over about 0.1 eV, is highest (1.13) at the upper end of that range. Unaveraged, it is under 0.002, as in a gap or a very light band, from about −2.63 to −0.73 eV."]}, "run_times": {"this_property": ["Our DFT code, r²SCAN+rVV10 single point with density of states, 2 runs (8 atoms, 270 k-points, 1,600-point k-mesh for the density of states): 25 to 34 s each on 16 vCPUs (AMD EPYC).", "Of these, the runs added for the analysis of the shells (methods run: r²SCAN+rVV10) used 9.1 vCPU-minutes.", "Of these, the runs added for the analysis of the Fermi level (methods run: r²SCAN+rVV10) used 6.7 vCPU-minutes.", "A calculation may also rest on runs that weren't added for it."]}}